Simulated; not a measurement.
{"formula": "Ti2Ni2RhIrAl2", "space_group": "P-4m2", "property": "magnetic ground state among collinear orders", "method": {"name": "r²SCAN", "program": "dft", "known_error": "On insulators without a U in our tests, it told rightly whether a magnet has a net moment or is an antiferromagnet in 124 of 135, missed measured ordered moments by 0.4 μB on average, and gave an order to 9 of 22 that really have none. Its competing phases and elements may have used any of our builds. Put on one zero, their energies agreed within 0.13 meV per atom in nine of ten, but about one magnetic run in fifty ended in another state."}, "notes": ["The moments are spins alone, and a site's is that within a sphere whose radius is about 0.4 of its atom's shortest bond.", "A label such as Ni1 counts that element's sites, in the structure's order.", "The values with spin–orbit coupling rest on a further run, with no atom moved and the spins started along c. All the others leave it out."], "caution": "Some of these results are doubtful; see the notes after them.", "structure": {"cell": {"a": 4.241, "c": 5.992}, "sites": [["Ti", "2g", 0, 0.5, 0.2493], ["Ni", "1a", 0, 0, 0], ["Ni", "1c", 0.5, 0.5, 0.5], ["Rh", "1b", 0.5, 0.5, 0], ["Ir", "1d", 0, 0, 0.5], ["Al", "2g", 0, 0.5, 0.7517]], "relaxed_in": "r²SCAN", "starting_structure": "a calculated one from the Open Quantum Materials Database"}, "values": {"magnetic_order": "antiferromagnetic", "kind_of_order_is_decided_in_this_method": true, "net_moment_μB_per_formula_unit": 0.0, "site_moments_μB": {"Ti": [0.07, -0.07], "Ni1": [0.68, -0.68], "Ni2": [0.71, -0.71]}, "with_spin_orbit": {"sizes_of_spin_moments_μB": {"Ni": 0.69}}, "without_it_on_the_same_k_points": {"sizes_of_spin_moments_μB": {"Ni": 0.69}}, "list_of_orders": [{"order": "the ground state's order (spins opposed in half of the Ni1–Ni2 pairs at 4.23 Å and all of the Ni1–Ni1 pairs at 5.95 Å)", "energy_meV_per_magnetic_atom": -69}, {"order": "spins opposed in half of the Ni1–Ni2 pairs at 4.23 Å and none of the Ni1–Ni1 pairs at 5.95 Å", "energy_meV_per_magnetic_atom": -19.0}, {"order": "no moments", "energy_meV_per_magnetic_atom": 0}]}, "ground_state": {"method": "r²SCAN", "program": "dft", "energy_above_hull_meV_per_atom": 8}, "notes_on_the_results": {"notes": ["By their coarse meshes of k-points, the list's energies can be several meV off.", "Spins are opposed in half of the Ni1–Ni2 pairs at 4.24 Å and in half of the Ni1–Ni1 pairs at 4.24 Å. The spins form alternating (101) layers, 3.5 Å apart.", "This is the lowest state found from ten collinear starts. The list's distances and energies, per Ni, are from rougher runs with fewer k-points, on the structure relaxed from parallel spins. With the two compared states relaxed and with the full k-points, this state lies 68 meV per Ni below the state without moments.", "Calculated moments can open a gap as narrow as this crystal's in one that is really a metal, as r²SCAN's do in TaSe₂, though a real gap may also be wider."]}}